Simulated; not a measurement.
{"formula": "Pt2PTe2", "space_group": "P6_3/mmc", "property": "relaxed structure and formation energy", "method": {"name": "r²SCAN+rVV10", "program": "our DFT code", "known_error": "On layered crystals in our tests, it missed measured formation enthalpies by 0.08 eV per atom and volumes by 1.9% on average. Its competing phases and elements may have used any of our builds. Put on one zero, their energies agreed within 0.13 meV per atom in nine of ten, but about one magnetic run in fifty ended in another state."}, "notes": ["The values with spin–orbit coupling rest on a further run, with no atom moved. All the others leave it out. In our tests on six compounds, our DFT code and VASP differed by 0.01 eV per atom on average in the coupling's effect on the formation energy.", "The hull is built from a list of measured and predicted phases of these elements, in the same method. Most of those were relaxed by a learned potential and then loosely by DFT, which in a few left the potential's cell as it was.", "In our tests the cohesive energies of 22 transition metals missed by 0.4 eV per atom on average, and a compound carries its elements' errors in proportion.", "The states at the Fermi level are averaged over about 0.1 eV.", "The formation energy is relative to fcc Pt, black P (measured enthalpies usually start from red P or else from white P, which lies higher) and trigonal Te.", "Our list of phases has no other structure of this formula, so none was compared."], "structure": {"cell": {"a": 3.889, "c": 16.298}, "sites": [["P", "2c", "1/3", "2/3", 0.25], ["Pt", "4e", 0, 0, 0.1674], ["Te", "4f", "1/3", "2/3", 0.5828]], "relaxed_in": "r²SCAN+rVV10", "before_relaxation": {"source": "a guess, made by putting other elements into a structure that a learned potential had relaxed, and scaling its cell", "space_group": "P6_3/mmc", "cell": {"a": 4.002, "c": 16.13}, "sites": [["P", "2c", "1/3", "2/3", 0.25], ["Pt", "4e", 0, 0, 0.1597], ["Te", "4f", "1/3", "2/3", 0.5881]]}}, "values": {"formation_energy_eV_per_atom": -0.279, "energy_above_hull_meV_per_atom": 246, "cohesive_energy_eV_per_atom": 4.44, "band_gap_eV": 0.0, "states_at_fermi_level_per_eV_per_atom": 0.51, "unenhanced_sommerfeld_coefficient_mJ_per_K2_per_mol_of_atoms": 1.2, "density_g_per_cm3": 10.52, "volume_Å3_per_atom": 21.34, "magnetic_order": "none", "formation_energy_with_spin_orbit_eV_per_atom": -0.257, "band_gap_with_spin_orbit_eV": 0.0, "states_at_fermi_level_with_spin_orbit_per_eV_per_atom": 0.5, "dimensions_of_bonding": 2, "is_polar": false, "nearest_neighbours_Å": {"Pt–P": 2.62, "Pt–Te": 2.64}, "neighbours": {"P": "6 Pt at 2.62 Å", "Pt": "3 P at 2.62 Å, 3 Te at 2.64 Å and 1 Pt at 2.69 Å", "Te": "3 Pt at 2.64 Å"}, "lowest_mixture_of_other_formulas": [{"formula": "Pt3Te4", "space_group": "R-3m", "share_of_atoms": 0.7, "formation_energy_eV_per_atom": -0.408, "structure_is_from": "the Materials Project"}, {"formula": "PtP2", "space_group": "Pa-3", "share_of_atoms": 0.3, "formation_energy_eV_per_atom": -0.797, "structure_is_from": "the Materials Project"}], "energy_above_that_mixture_meV_per_atom": 246}, "notes_on_the_results": {"notes": ["DFT reaches this structure both by itself and after a learned potential has taken the relaxation's first steps. No distortion of lower symmetry was looked for, except any that an order of spins or orbitals brings, so the crystal may be unstable against one.", "Through its 3 P and 3 Te, Pt shares a face with 1 Pt, edges with 6 Pt, and corners with 6 Pt (Pt–P–Pt 129°).", "The strongest bonds, judged by their lengths, form layers, and the shortest contact between those is Te–Te at 3.51 Å.", "No lower state came from starting with parallel or opposed spins."]}, "run_times": {"relaxation_and_ground_state": ["The learned potential PET-MAD, first guess at the structure, which DFT may not use (10 atoms): 10 s on 4 vCPUs (Intel Xeon).", "Our DFT code, r²SCAN+rVV10 single point, 9 runs (10 atoms): from 5 s (243 k-points, light settings) to 30 s (243 k-points, spin-polarised, light settings) on 4 vCPUs (AMD EPYC), summing to 2.5 min.", "Our DFT code, r²SCAN+rVV10 single point, 3 runs (spin-polarised, light settings): from 8 s (10 atoms, 243 k-points) to 19 s (20 atoms, 150 k-points) on 16 vCPUs (AMD EPYC), summing to 42 s.", "Our DFT code, r²SCAN+rVV10 relaxation, 2 runs (10 atoms): 12 s (507 k-points, 4 steps) and 14 s (300 k-points, 9 steps) on 16 vCPUs (AMD EPYC).", "Our DFT code, r²SCAN+rVV10 relaxation, 2 runs (10 atoms, 98 k-points): 15 s (4 steps) and 19 s (5 steps) on 4 vCPUs (AMD EPYC).", "Our DFT code, r²SCAN+rVV10 single point with band energies (10 atoms, 300 k-points, bands at 114 k-points): 11 s on 16 vCPUs (AMD EPYC).", "Our DFT code, r²SCAN+rVV10 single point with density of states (10 atoms, 128 k-points, 1,024-point k-mesh for the density of states): 8 s on 16 vCPUs (AMD EPYC).", "Our DFT code, r²SCAN+rVV10+SOC single point with density of states (10 atoms, 128 k-points, 1,024-point k-mesh for the density of states): 25 s on 16 vCPUs (AMD EPYC).", "Together these used 43 vCPU-minutes."]}}